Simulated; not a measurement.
{"series": "Ions by the loss of Me from CoMe(CO)ₙ, in the gas", "what_changes": "the number of CO ligands, n", "about": "These values are gathered from the members' own records, and the series may have further members that aren't given here. A pair of members is compared in the methods that have both. The methods disagree on it if two put it in opposite orders, each by more than any stated margin, and it's otherwise too close to tell if one is within that margin. Signs are counted likewise. A percentage is null where the mean size is within the margin. Agreement between methods doesn't show that they're right.", "quantities": [{"quantity": "the threshold at 0 K of dissociative attachment, with the electron on what is lost, in eV", "methods_and_checks": ["A threshold is the least energy that an electron has to bring for the parts at rest, with no barrier or resonance calculated, and a negative one means that the step gives out energy. Single points in PySCF, in a triple-zeta basis with diffuse functions (quadruple zeta for CCSD(T)), on ωB97X-D3(BJ) structures, with a shared spin–orbit shift and, unless the value is vertical, zero-point energy. A member may never have been made. Each ion has the lowest form that any start reached. Other isomers weren't searched for, and may lie lower. Thresholds of attachment aren't checked against measurements."], "members": [{"member": "e⁻ + CoMe → Co + CH3⁻", "note": "The double hybrid lies 0.62 eV outside the other functionals' range for this value. Either side may be wrong, as where one determinant describes a species badly. In the reference determinant of CCSD(T), CoMe is a mixture of spins (⟨S²⟩ is 2.45, against 2.00 for a pure triplet), which makes CCSD(T) and B2GP-PLYP-D3(BJ) less sure. Its own record has more doubts.", "ωB97M-V": 2.56, "PBE0-D3(BJ)": 2.42, "r²SCAN-D4": 2.49, "B2GP-PLYP-D3(BJ)": 1.8, "CCSD(T)": 2.5}, {"member": "e⁻ + CoMe(CO) → Co(CO) + CH3⁻", "note": "In ωB97M-V, Co(CO) is a mixture of spins (⟨S²⟩ is 0.99, against 0.75 for a pure doublet), and no energy is corrected for that.", "ωB97M-V": 2.75, "PBE0-D3(BJ)": 2.87, "r²SCAN-D4": 2.75, "B2GP-PLYP-D3(BJ)": 3.06, "CCSD(T)": 2.76}, {"member": "e⁻ + CoMe(CO)2 → Co(CO)2 + CH3⁻", "note": "The double hybrid lies 0.93 eV outside the other functionals' range for this value. Either side may be wrong, as where one determinant describes a species badly. In the reference determinant of B2GP-PLYP-D3(BJ), Co(CO)2 is a mixture of spins (⟨S²⟩ is 0.92, against 0.75 for a pure doublet), which makes B2GP-PLYP-D3(BJ) less sure.", "ωB97M-V": 1.91, "PBE0-D3(BJ)": 2.0, "r²SCAN-D4": 1.91, "B2GP-PLYP-D3(BJ)": 0.98, "CCSD(T)": 1.69}, {"member": "e⁻ + CoMe(CO)3 → Co(CO)3 + CH3⁻", "note": "ωB97M-V is 0.54 eV from CCSD(T) for this value, so the main value is unsure. The double hybrid lies 1.13 eV outside the other functionals' range for this value. Either side may be wrong, as where one determinant describes a species badly. Its own record has more doubts.", "ωB97M-V": 1.55, "PBE0-D3(BJ)": 1.63, "r²SCAN-D4": 1.81, "B2GP-PLYP-D3(BJ)": 2.94, "CCSD(T)": 2.09}, {"member": "e⁻ + CoMe(CO)4 → Co(CO)4 + CH3⁻", "note": "The double hybrid lies 1.15 eV outside the other functionals' range for this value. Either side may be wrong, as where one determinant describes a species badly. In the reference determinant of B2GP-PLYP-D3(BJ), Co(CO)4 is a mixture of spins (⟨S²⟩ is 1.35, against 0.75 for a pure doublet), which makes B2GP-PLYP-D3(BJ) less sure.", "ωB97M-V": 1.55, "PBE0-D3(BJ)": 1.63, "r²SCAN-D4": 1.79, "B2GP-PLYP-D3(BJ)": 2.94}], "agreement": {"margin": 0.05, "all methods": {"on_each_member's_sign": {"agree": 5, "disagree": 0}, "on_each_pair's_order": {"agree": 5, "disagree": 4, "too_close_to_tell": 1}}, "PBE0-D3(BJ) against ωB97M-V": {"on_each_member's_sign": {"agree": 5, "disagree": 0}, "on_each_pair's_order": {"agree": 9, "disagree": 0, "too_close_to_tell": 1}, "mean_difference": 0.046, "mean_absolute_difference_as_percent_of_the_mean_size": 4.9, "mean_absolute_difference_in_changes_between_members_as_percent_of_their_mean_size": 15.5}, "r²SCAN-D4 against ωB97M-V": {"on_each_member's_sign": {"agree": 5, "disagree": 0}, "on_each_pair's_order": {"agree": 9, "disagree": 0, "too_close_to_tell": 1}, "mean_difference": 0.086, "mean_absolute_difference_as_percent_of_the_mean_size": 5.5, "mean_absolute_difference_in_changes_between_members_as_percent_of_their_mean_size": 26.4}, "B2GP-PLYP-D3(BJ) against ωB97M-V": {"on_each_member's_sign": {"agree": 5, "disagree": 0}, "on_each_pair's_order": {"agree": 5, "disagree": 4, "too_close_to_tell": 1}, "mean_difference": 0.28, "mean_absolute_difference_as_percent_of_the_mean_size": 46.3, "mean_absolute_difference_in_changes_between_members_as_percent_of_their_mean_size": 199.1}, "CCSD(T) against ωB97M-V": {"on_each_member's_sign": {"agree": 4, "disagree": 0}, "on_each_pair's_order": {"agree": 5, "disagree": 1}, "mean_difference": 0.0675, "mean_absolute_difference_as_percent_of_the_mean_size": 9.5, "mean_absolute_difference_in_changes_between_members_as_percent_of_their_mean_size": 55.3}}}, {"quantity": "the threshold at 0 K of dissociative ionisation, in eV", "methods_and_checks": ["A threshold is the least energy that an electron has to bring for the parts at rest, with no barrier or resonance calculated, and a negative one means that the step gives out energy. Single points in PySCF, in a triple-zeta basis with diffuse functions (quadruple zeta for CCSD(T)), on ωB97X-D3(BJ) structures, with a shared spin–orbit shift and, unless the value is vertical, zero-point energy. A member may never have been made. Each ion has the lowest form that any start reached. Other isomers weren't searched for, and may lie lower. The check that follows covers only the members that are marked as within it. On 16 measured thresholds of dissociative ionisation (of halomethanes, three hydrides and three carbonyls), ωB97M-V is off by a mean of 0.25 eV (2.1%), which passes the limit of 3% that was set beforehand, as do its trends."], "members": [{"member": "e⁻ + CoMe → Co⁺ + CH3 + 2 e⁻", "note": "The double hybrid lies 0.69 eV outside the other functionals' range for this value. Either side may be wrong, as where one determinant describes a species badly. In the reference determinant of CCSD(T), CoMe is a mixture of spins (⟨S²⟩ is 2.45, against 2.00 for a pure triplet), which makes CCSD(T) and B2GP-PLYP-D3(BJ) less sure. Its own record has more doubts.", "ωB97M-V": 9.86, "PBE0-D3(BJ)": 9.97, "r²SCAN-D4": 10.34, "B2GP-PLYP-D3(BJ)": 9.17, "CCSD(T)": 9.95}, {"member": "e⁻ + CoMe(CO) → Co(CO)⁺ + CH3 + 2 e⁻", "ωB97M-V": 9.42, "PBE0-D3(BJ)": 9.59, "r²SCAN-D4": 9.89, "B2GP-PLYP-D3(BJ)": 9.66, "CCSD(T)": 9.75}, {"member": "e⁻ + CoMe(CO)2 → Co(CO)2⁺ + CH3 + 2 e⁻", "ωB97M-V": 8.61, "PBE0-D3(BJ)": 8.78, "r²SCAN-D4": 9.12, "B2GP-PLYP-D3(BJ)": 8.68, "CCSD(T)": 8.9}, {"member": "e⁻ + CoMe(CO)3 → Co(CO)3⁺ + CH3 + 2 e⁻", "note": "ωB97M-V is 0.98 eV from CCSD(T) for this value, so the main value is unsure. CCSD(T) is unsure, since its triples move it by 1.36 eV for this value. Its own record has more doubts.", "ωB97M-V": 8.46, "PBE0-D3(BJ)": 8.77, "r²SCAN-D4": 9.49, "B2GP-PLYP-D3(BJ)": 9.88, "CCSD(T)": 9.44}, {"member": "e⁻ + CoMe(CO)4 → Co(CO)4⁺ + CH3 + 2 e⁻", "note": "The methods disagree on the spin of Co(CO)4⁺: the singlet is lower in B2GP-PLYP-D3(BJ), by up to 0.09 eV. The relaxed Co(CO)4⁺ is taken as the triplet in every method. ωB97M-V lies 0.35 eV outside the other functionals' range for this value, so the main value is unsure. In smaller compounds of transition metals where it did so, CCSD(T) usually lay towards the others. Its own record has more doubts.", "ωB97M-V": 8.62, "PBE0-D3(BJ)": 8.97, "r²SCAN-D4": 9.77, "B2GP-PLYP-D3(BJ)": 10.52}], "agreement": {"margin": 0.05, "all methods": {"on_each_member's_sign": {"agree": 5, "disagree": 0}, "on_each_pair's_order": {"agree": 3, "disagree": 6, "too_close_to_tell": 1}}, "PBE0-D3(BJ) against ωB97M-V": {"on_each_member's_sign": {"agree": 5, "disagree": 0}, "on_each_pair's_order": {"agree": 8, "disagree": 0, "too_close_to_tell": 2}, "mean_difference": 0.222, "mean_absolute_difference_as_percent_of_the_mean_size": 2.5, "mean_absolute_difference_in_changes_between_members_as_percent_of_their_mean_size": 17.2}, "r²SCAN-D4 against ωB97M-V": {"on_each_member's_sign": {"agree": 5, "disagree": 0}, "on_each_pair's_order": {"agree": 8, "disagree": 1, "too_close_to_tell": 1}, "mean_difference": 0.728, "mean_absolute_difference_as_percent_of_the_mean_size": 8.1, "mean_absolute_difference_in_changes_between_members_as_percent_of_their_mean_size": 52.9}, "B2GP-PLYP-D3(BJ) against ωB97M-V": {"on_each_member's_sign": {"agree": 5, "disagree": 0}, "on_each_pair's_order": {"agree": 3, "disagree": 6, "too_close_to_tell": 1}, "mean_difference": 0.588, "mean_absolute_difference_as_percent_of_the_mean_size": 9.6, "mean_absolute_difference_in_changes_between_members_as_percent_of_their_mean_size": 180.9}, "CCSD(T) against ωB97M-V": {"on_each_member's_sign": {"agree": 4, "disagree": 0}, "on_each_pair's_order": {"agree": 5, "disagree": 1}, "mean_difference": 0.422, "mean_absolute_difference_as_percent_of_the_mean_size": 4.6, "mean_absolute_difference_in_changes_between_members_as_percent_of_their_mean_size": 54.1}}}, {"quantity": "the threshold at 0 K of dissociative attachment, with the electron on what remains, in eV", "methods_and_checks": ["A threshold is the least energy that an electron has to bring for the parts at rest, with no barrier or resonance calculated, and a negative one means that the step gives out energy. Single points in PySCF, in a triple-zeta basis with diffuse functions (quadruple zeta for CCSD(T)), on ωB97X-D3(BJ) structures, with a shared spin–orbit shift and, unless the value is vertical, zero-point energy. A member may never have been made. Each ion has the lowest form that any start reached. Other isomers weren't searched for, and may lie lower. Thresholds of attachment aren't checked against measurements."], "members": [{"member": "e⁻ + CoMe → Co⁻ + CH3", "note": "In the reference determinant of CCSD(T), CoMe is a mixture of spins (⟨S²⟩ is 2.45, against 2.00 for a pure triplet), which makes CCSD(T) and B2GP-PLYP-D3(BJ) less sure. In B2GP-PLYP-D3(BJ), CoMe slid away from the electronic state that it started in.", "ωB97M-V": 1.61, "PBE0-D3(BJ)": 1.48, "r²SCAN-D4": 1.45, "B2GP-PLYP-D3(BJ)": 0.88, "CCSD(T)": 1.49}, {"member": "e⁻ + CoMe(CO) → Co(CO)⁻ + CH3", "note": "In ωB97M-V, Co(CO)⁻ is a mixture of spins (⟨S²⟩ is 2.25, against 2.00 for a pure triplet), and no energy is corrected for that.", "ωB97M-V": 2.19, "PBE0-D3(BJ)": 1.99, "r²SCAN-D4": 1.62, "B2GP-PLYP-D3(BJ)": 2.2, "CCSD(T)": 1.84}, {"member": "e⁻ + CoMe(CO)2 → Co(CO)2⁻ + CH3", "note": "The methods disagree on the spin of Co(CO)2⁻: the triplet is lower in B2GP-PLYP-D3(BJ), by up to 0.11 eV. The relaxed Co(CO)2⁻ is taken as the singlet in every method. In ωB97M-V, Co(CO)2⁻ is a mixture of spins (⟨S²⟩ is 1.20, against 0.00 for a pure singlet), and no energy is corrected for that.", "ωB97M-V": 1.27, "PBE0-D3(BJ)": 1.05, "r²SCAN-D4": 0.75, "B2GP-PLYP-D3(BJ)": 1.39, "CCSD(T)": 1.12}, {"member": "e⁻ + CoMe(CO)3 → Co(CO)3⁻ + CH3", "note": "ωB97M-V is 0.41 eV from CCSD(T) for this value, so the main value is unsure. The double hybrid lies 1.65 eV outside the other functionals' range for this value. Either side may be wrong, as where one determinant describes a species badly. Its own record has more doubts.", "ωB97M-V": 0.33, "PBE0-D3(BJ)": 0.03, "r²SCAN-D4": -0.43, "B2GP-PLYP-D3(BJ)": -2.09, "CCSD(T)": -0.08}, {"member": "e⁻ + CoMe(CO)4 → Co(CO)4⁻ + CH3", "note": "ωB97M-V lies 0.31 eV outside the other functionals' range for this value, so the main value is unsure. In smaller compounds of transition metals where it did so, CCSD(T) usually lay towards the others. The double hybrid lies 2.05 eV outside the other functionals' range for this value. Either side may be wrong, as where one determinant describes a species badly.", "ωB97M-V": -0.67, "PBE0-D3(BJ)": -0.98, "r²SCAN-D4": -1.39, "B2GP-PLYP-D3(BJ)": -3.43}], "agreement": {"margin": 0.05, "all methods": {"on_each_member's_sign": {"agree": 4, "disagree": 1}, "on_each_pair's_order": {"agree": 9, "disagree": 1}}, "PBE0-D3(BJ) against ωB97M-V": {"on_each_member's_sign": {"agree": 4, "disagree": 0, "too_close_to_tell": 1}, "on_each_pair's_order": {"agree": 10, "disagree": 0}, "mean_difference": -0.232, "mean_absolute_difference_as_percent_of_the_mean_size": 19.1, "mean_absolute_difference_in_changes_between_members_as_percent_of_their_mean_size": 6.6}, "r²SCAN-D4 against ωB97M-V": {"on_each_member's_sign": {"agree": 4, "disagree": 1}, "on_each_pair's_order": {"agree": 10, "disagree": 0}, "mean_difference": -0.546, "mean_absolute_difference_as_percent_of_the_mean_size": 45.0, "mean_absolute_difference_in_changes_between_members_as_percent_of_their_mean_size": 20.0}, "B2GP-PLYP-D3(BJ) against ωB97M-V": {"on_each_member's_sign": {"agree": 4, "disagree": 1}, "on_each_pair's_order": {"agree": 9, "disagree": 1}, "mean_difference": -1.16, "mean_absolute_difference_as_percent_of_the_mean_size": 99.5, "mean_absolute_difference_in_changes_between_members_as_percent_of_their_mean_size": 117.0}, "CCSD(T) against ωB97M-V": {"on_each_member's_sign": {"agree": 3, "disagree": 1}, "on_each_pair's_order": {"agree": 6, "disagree": 0}, "mean_difference": -0.257, "mean_absolute_difference_as_percent_of_the_mean_size": 19.1, "mean_absolute_difference_in_changes_between_members_as_percent_of_their_mean_size": 18.1}}}]}